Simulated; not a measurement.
{"formula": "Li2MnPtO6", "space_group": "C2", "property": "electric field gradients and quadrupole couplings", "method": {"name": "r²SCAN", "program": "dft", "known_error": "In our tests on 74 crystals, none a known magnet or with a U, 83 quadrupole couplings lay typically 10% from the measured ones, but small ones can be far off, and in four salts with nearly degenerate d orbitals Fe's Mössbauer splittings were mostly 1.6 to 3 times too large."}, "notes": ["The gradients are for atoms at rest. Vzz is the tensor's principal value of largest size. A coupling is the size of eQVzz/h, for the isotope's tabulated quadrupole moment Q (Stone, IAEA, INDC(NDS)-0833, 2021). A site's number counts its element's sites in the structure's order.", "Spin–orbit coupling is left out, which can move the gradients at and beside Pt. In our tests it moved some heavy elements' by next to nothing, and Bi's in Bi₂Se₃ by over half.", "The gradients are those of the magnetic state, whose order, uneven filling of the orbitals or slight distortion can give a site a gradient or an asymmetry that the structure's symmetry forbids. Where it makes a site's atoms differ, the largest is given. An NQR line leaves out the hyperfine field of that order, which would split it.", "The remaining notes are on the crystal's structure and ground state.", "Without a U, r²SCAN can turn an insulating oxide or halide with moments into a metal.", "The magnetic orders were compared without spin–orbit coupling, which is strong on Pt, and can change which is lowest.", "r²SCAN can give a metal moments that are too large, or that the real one lacks, and can choose the wrong order."], "caution": "Some of these results are doubtful; see the notes after them.", "structure": {"cell": {"a": 4.911, "b": 8.944, "c": 4.934, "beta": 105.91}, "sites": [["Li", "2a", 0, 0, 0], ["Li", "2a", 0, 0.3009, 0], ["Mn", "2b", 0, 0.4861, 0.5], ["Pt", "2b", 0, 0.8096, 0.5], ["O", "4c", 0.2021, 0.643, 0.7221], ["O", "4c", 0.2399, 0.345, 0.729], ["O", "4c", 0.2443, 0.4577, 0.273]], "relaxed_in": "r²SCAN", "starting_structure": "a calculated one from the Open Quantum Materials Database"}, "values": {"sites": {"Li1": {"Vzz_1e21_V_per_m2": -0.06, "asymmetry": 0.28, "isotope": "7Li", "quadrupole_coupling_size_MHz": 0.057, "highest_NQR_line_MHz": 0.029}, "Li2": {"Vzz_1e21_V_per_m2": -0.06, "asymmetry": 0.33, "isotope": "7Li", "quadrupole_coupling_size_MHz": 0.059, "highest_NQR_line_MHz": 0.03}, "Mn": {"Vzz_1e21_V_per_m2": 0.7, "asymmetry": 0.62, "Vzz_axis": "at 48° to its shortest bond (to O)", "isotope": "55Mn", "quadrupole_coupling_size_MHz": 5.56, "highest_NQR_line_MHz": 1.57}, "Pt": {"Vzz_1e21_V_per_m2": null}, "O1": {"Vzz_1e21_V_per_m2": 6.63, "asymmetry": 0.63, "isotope": "17O", "quadrupole_coupling_size_MHz": 4.1, "highest_NQR_line_MHz": 1.15}, "O2": {"Vzz_1e21_V_per_m2": 8.73, "asymmetry": 0.84, "isotope": "17O", "quadrupole_coupling_size_MHz": 5.41, "highest_NQR_line_MHz": 1.47}, "O3": {"Vzz_1e21_V_per_m2": 8.48, "asymmetry": 0.92, "isotope": "17O", "quadrupole_coupling_size_MHz": 5.25, "highest_NQR_line_MHz": 1.41}}}, "ground_state": {"method": "r²SCAN", "program": "dft", "energy_above_hull_meV_per_atom": 160, "magnetic_order": "ferrimagnetic"}, "notes_on_the_results": {"notes": ["In 10²¹ V/m², Vzz comes out as −13.9 (asymmetry 0.65) at Pt. That isn't given as a value, since it's what is left of large parts that cancel, on which our codes have disagreed.", "By Löwdin's projections, Mn's d orbitals hold 5.02 electrons, and dxy + dx²−y² − (dxz + dyz)/2 − dz² is +0.05, with z along the axis of Vzz. These counts move charge from anions to cations, so they compare only between sites with like neighbours, and to about 0.03 electron. A positive imbalance makes Vzz more positive, but uneven p orbitals, which aren't counted, often outweigh it.", "At Li1, Li2, O1, O2 and O3, a coarser mesh of k-points may change the gradient by up to a quarter, or by 0.04 × 10²¹ V/m² where it is small.", "Where the asymmetry is near 1, Vzz's sign and axis say little.", "The remaining notes are on the crystal's structure and ground state.", "Spin–orbit coupling takes the ground state's density of states at the Fermi level from 0.22 to 0.38 per eV per atom."]}, "run_times": {"this_property": ["r²SCAN single point with electric field gradients, 2 runs (10 atoms, spin-polarised): 4.4 min (13×13×13 k-mesh) and 8.4 min (4,624 k-points) on 16 vCPUs (Intel Xeon).", "r²SCAN single point (10 atoms, 10×10×10 k-mesh, spin-polarised): 1.7 min on 16 vCPUs (Intel Xeon).", "Together these used 3.9 vCPU-hours."]}}